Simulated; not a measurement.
{"formula": "TaNi3", "space_group": "P2_1/m", "property": "relaxed structure and ground state", "method": {"name": "PBE+D3", "program": "dft", "in_general": "The crystal is relaxed with density functional theory in a plane-wave PAW code, using PBE+D3, with spin. That is PBE, a GGA functional, with the D3(BJ) correction for dispersion forces. DFT starts from a learned potential's guess (PET-MAD or PET-OMat) where that lies near the starting structure, and from the starting structure too where the guess goes far. A few collinear magnetic orders are tried wherever a moment survives, and the relaxation keeps the starting symmetry unless such an order lowers it. All this is at 0 K, for perfectly ordered crystals, without zero-point energy, spin–orbit coupling or a Hubbard U."}, "structure": {"cell": {"a": 4.5, "b": 5.074, "c": 8.562, "beta": 100.85}, "sites": [["Ta", "2e", 0.1125, 0.25, 0.378], ["Ta", "2e", 0.2898, 0.25, 0.8726], ["Ni", "2e", 0.7015, 0.25, 0.1264], ["Ni", "2e", 0.8666, 0.25, 0.624], ["Ni", "4f", 0.2053, 0.0012, 0.1234], ["Ni", "4f", 0.386, 0.5023, 0.6266]], "relaxed_in": "PBE+D3", "starting_structure": "a calculated one from the Materials Project", "before_relaxation": {"space_group": "P2_1/m", "cell": {"a": 4.5, "b": 5.078, "c": 8.564, "beta": 100.88}, "sites": [["Ta", "2e", 0.1125, 0.25, 0.3782], ["Ta", "2e", 0.2895, 0.25, 0.8725], ["Ni", "2e", 0.7021, 0.25, 0.1266], ["Ni", "2e", 0.8658, 0.25, 0.6238], ["Ni", "4f", 0.2058, 0.0013, 0.1232], ["Ni", "4f", 0.3859, 0.5026, 0.6267]]}}, "values": {"volume_Å3_per_atom": 12.0, "density_g_per_cm3": 12.35, "formation_energy_eV_per_atom": -0.382, "band_gap_eV": 0.0, "magnetic_order": "none"}, "notes_on_the_results": {"notes": ["Relaxed TaNi₃: space group P2_1/m, 16 atoms in the primitive cell, 12.00 Å³ per atom, 12.35 g/cm³", "Neighbours: Ta1 has 12 Ni at 2.54 to 2.62 Å [anticuboctahedron]. Ta2 has 12 Ni at 2.54 to 2.60 Å [cuboctahedron]. Ni1 has 4 Ta (2 at 2.54, 1 at 2.56 and 1 at 2.58 Å) and 8 Ni at 2.55 to 2.60 Å [cuboctahedron]. Ni2 has 8 Ni at 2.52 to 2.66 Å and 4 Ta (2 at 2.54, 1 at 2.56 and 1 at 2.58 Å) [anticuboctahedron]. Ni3 has 8 Ni at 2.52 to 2.60 Å and 4 Ta at 2.57 to 2.62 Å [cuboctahedron]. Ni4 has 8 Ni at 2.51 to 2.66 Å and 4 Ta (2 at 2.57 and 2 at 2.59 Å) [anticuboctahedron]. The shortest Ta–Ta distance is 3.55 Å.", "Formation energy: −0.382 eV per atom, from bcc Ta (space group Im-3m) and ferromagnetic fcc Ni (space group Fm-3m).", "Magnetism: no moments. No lower state came from starting with parallel spins.", "Band gap (PBE+D3): none, so it is a metal. The density of states at the Fermi level, averaged over about 0.1 eV, is 0.48 per eV per atom."]}, "run_times": {"this_calculation": ["PBE+D3 single point, 2 runs (16 atoms): 9 s (168 k-points, light settings) and 13 s (48 k-points, spin-polarised) on 4 vCPUs (AMD EPYC).", "PBE+D3 single point, 3 runs (16 atoms): from 7 s to 19 s (both of those: 168 k-points, spin-polarised, light settings) on 16 vCPUs, summing to 43 s.", "PBE+D3 relaxation (16 atoms, 192 k-points, 5 steps): 13 s on 16 vCPUs (Intel Xeon).", "PBE+D3 single point with band energies (16 atoms, 270 k-points, bands at 326 k-points): 71 s on 16 vCPUs (AMD EPYC).", "s-dftd3, D3 dispersion energies at several volumes (16 atoms): 1 s on 4 vCPUs (AMD EPYC).", "Together these used 35 vCPU-minutes."]}}